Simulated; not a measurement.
{"formula": "C6H7ClN2O2", "space_group": "P-1", "property": "orbital make-up of the electronic states", "method": {"name": "r²SCAN+rVV10, with Löwdin's projections of the states", "program": "our DFT code", "known_error": "In our tests on 61 crystals, our DFT code and VASP agreed within 0.05 eV on a centre and 1 point on a share nine times in ten, but another choice of orbitals often changes a share by 10 to 60% of itself, and typically moves a centre by 0.1 eV, or by 0.3 for an early metal's d and 0.7 for a metal's p."}, "notes": ["Our DFT code projects the states on free atoms' orbitals, made orthogonal by Löwdin's method, and our own script averages over energy, so counts and shares are approximate.", "A shell's centre is the mean energy of the middle 80% of its filled states, over all its element's atoms, and its marks are the means around their 10% and 90% points. Its count includes its share of the bonds, so a formally empty shell has one too.", "What a shell has below the lowest energy that is counted, as in the 2s bands of N, O and F, is left out, so its count can be short.", "Energies are from the valence-band top, and states are counted down to −12 eV. A shell may have gaps between its marks, so its centre is a mean and needn't be a level. Weight in a distant band can pull a mark far out, and the centre too.", "The shares of the highest filled and the lowest empty state are means over any states that are degenerate with them. Those within 0.3 eV can differ, since a flatter band nearby can outweigh that state.", "The rest of the states lies in shells that aren't named, such as most elements' outer s, or in no orbital, as between the atoms.", "The remaining notes are on the crystal's structure and ground state.", "In a crystal of molecules, the gap in r²SCAN+rVV10 was typically 35 to 45% narrower than by G₀W₀ in our tests."], "structure": {"cell": {"a": 6.613, "b": 7.784, "c": 14.592, "alpha": 87.15, "beta": 80.4, "gamma": 72.78}, "sites": [["C", "2i", 0.0799, 0.4368, 0.21], ["C", "2i", 0.0921, 0.609, 0.1868], ["C", "2i", 0.1005, 0.3729, 0.2997], ["C", "2i", 0.1208, 0.721, 0.251], ["C", "2i", 0.1276, 0.482, 0.3662], ["C", "2i", 0.1351, 0.6542, 0.3404], ["C", "2i", 0.3442, 0.7707, 0.6627], ["C", "2i", 0.3441, 0.9366, 0.6235], ["C", "2i", 0.3716, 0.7362, 0.7548], ["C", "2i", 0.3755, 0.0643, 0.678], ["C", "2i", 0.4017, 0.8682, 0.8071], ["C", "2i", 0.4063, 0.0343, 0.7702], ["H", "2i", 0.0844, 0.3272, 0.9206], ["H", "2i", 0.0537, 0.3532, 0.1585], ["H", "2i", 0.0802, 0.8039, 0.0839], ["H", "2i", 0.0944, 0.2378, 0.3181], ["H", "2i", 0.1285, 0.8558, 0.2331], ["H", "2i", 0.1431, 0.4354, 0.4364], ["H", "2i", 0.1771, 0.5905, 0.0427], ["H", "2i", 0.3204, 0.9661, 0.5522], ["H", "2i", 0.3246, 0.6671, 0.6214], ["H", "2i", 0.3202, 0.9103, 0.9518], ["H", "2i", 0.3725, 0.6064, 0.7857], ["H", "2i", 0.4333, 0.1371, 0.8102], ["H", "2i", 0.4182, 0.1528, 0.0868], ["H", "2i", 0.4421, 0.6962, 0.9197], ["O", "2i", 0.1483, 0.7187, 0.4913], ["O", "2i", 0.1714, 0.9221, 0.3867], ["O", "2i", 0.3536, 0.2643, 0.5552], ["O", "2i", 0.4004, 0.3521, 0.6864], ["N", "2i", 0.0651, 0.6748, 0.0933], ["N", "2i", 0.1532, 0.7733, 0.4111], ["N", "2i", 0.3764, 0.2392, 0.6369], ["N", "2i", 0.4376, 0.8274, 0.9026], ["Cl", "2i", 0.1531, 0.0584, 0.0738], ["Cl", "2i", 0.3523, 0.4166, 0.9343]], "relaxed_in": "r²SCAN+rVV10", "starting_structure": "a measured one from the Crystallography Open Database"}, "values": {"filled_shells": {"C 2p": {"electrons_per_atom": 2.8, "centre_eV": -4.32, "lower_mark_eV": -9.1, "upper_mark_eV": -0.6}, "H 1s": {"electrons_per_atom": 0.6, "centre_eV": -5.88, "lower_mark_eV": -9.0, "upper_mark_eV": -2.9}, "O 2p": {"electrons_per_atom": 4.4, "centre_eV": -2.99, "lower_mark_eV": -7.8, "upper_mark_eV": -0.7}, "N 2p": {"electrons_per_atom": 2.9, "centre_eV": -7.42, "lower_mark_eV": -9.1, "upper_mark_eV": -4.9}, "Cl 3p": {"electrons_per_atom": 5.7, "centre_eV": -0.62, "lower_mark_eV": -1.3, "upper_mark_eV": -0.1}}, "shares_within_0.3_eV_of_the_valence_band_top_percent": {"Cl 3p": 67, "C 2p": 27, "N 2p": 3, "O 2p": 2, "H 1s": 1, "the rest": 1}, "shares_within_0.3_eV_of_the_conduction_band_bottom_percent": {"O 2p": 41, "C 2p": 31, "N 2p": 25, "the rest": 3}, "shares_of_the_highest_filled_state_percent": {"Cl 3p": 61, "C 2p": 31, "N 2p": 4, "O 2p": 3, "the rest": 1}, "shares_of_the_lowest_empty_state_percent": {"O 2p": 39, "C 2p": 33, "N 2p": 25, "the rest": 3}}, "ground_state": {"method": "r²SCAN+rVV10", "program": "our DFT code", "energy_above_hull_meV_per_atom": 369, "magnetic_order": "none"}, "notes_on_the_results": {"notes": ["The remaining notes are on the crystal's structure and ground state.", "Its volume ends 8% smaller than in the measured structure from which it began. The calculation leaves out thermal and zero-point expansion.", "Another structure of this formula, a measured one (COD 2010778) in space group P-1 too, made of separate Cl and C₆H₇O₂N₂ groups whose atoms are bonded differently, lies 209 meV per atom below the crystal."]}, "run_times": {"this_property": ["Our DFT code, r²SCAN+rVV10 single point with density of states (72 atoms, 48 k-points, 288-point k-mesh for the density of states): 5.7 min on 16 vCPUs (Intel Xeon)."]}}